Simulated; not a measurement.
{"formula": "Ba4AuSn", "space_group": "C2/c", "property": "Bader charges", "method": {"name": "r²SCAN, with Bader's analysis of the density", "program": "our DFT code", "known_error": "In our tests on over 100 crystals, our DFT code's and VASP's mean charges of an element differed by 0.01 e in the median, and by about 0.3 e at most, in perchlorates, where our DFT code's match a calculation with all the electrons."}, "notes": ["A Bader charge is not an oxidation state: in a salt it's usually smaller, and in an alloy it also counts how the atoms share the space.", "Our own script averages the atoms' charges, and gives any maximum of the density on a bond between two like atoms of a non-metal or metalloid to those atoms.", "The values leave out spin–orbit coupling.", "The remaining notes are on the crystal's structure and ground state.", "r²SCAN can give a metal moments that are too large, or that the real one lacks, and can choose the wrong order."], "caution": "Some of these results are doubtful; see the notes after them.", "structure": {"cell": {"a": 10.817, "b": 15.715, "c": 7.913, "beta": 125.92}, "sites": [["Ba", "8f", 0.1218, 0.1824, 0.0911], ["Ba", "8f", 0.2094, 0.4454, 0.2808], ["Au", "4e", 0, -0.0008, 0.25], ["Sn", "4e", 0, 0.6324, 0.25]], "relaxed_in": "r²SCAN", "starting_structure": "a calculated one from the Alexandria database"}, "values": {"mean_charges_e": null}, "ground_state": {"method": "r²SCAN", "program": "our DFT code", "energy_above_hull_meV_per_atom": 76, "magnetic_order": "ferromagnetic"}, "notes_on_the_results": {"notes": ["A run for this analysis departs from the ground state's: a moment differs by 0.53 μB. So one of the two isn't converged, or they are in different states. For that reason its figures, which follow, don't count as the crystal's values.", "Bader charges, in e, as each element's mean: Ba +0.96, Au −1.65 and Sn −2.21.", "The atoms' regions have mean volumes, in Å³, of: Ba 40.5, Au 45.1 and Sn 65.2."]}, "run_times": {"this_property": ["Our DFT code, r²SCAN single point with Bader charges, 2 runs (12 atoms, 168 k-points, spin-polarised): 4.0 to 9.8 min each on 16 vCPUs."]}}